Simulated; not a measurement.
{"formula": "Cu2HgSiSe3S", "space_group": "Cm", "property": "point defect", "of": {"defect": "Se vacancy", "site": ["Se", "2a", 0.6435, 0, 0.2122]}, "method": {"name": "HSE06 supercell at one k-point, with the atoms held where r²SCAN left them after a search in PBEsol, and corrected for its size", "program": "VASP 6.6.1, with our DFT code for the band gap and the permittivities, our DFT code for the step to the valence-band top, and pydefect 0.10.1 for the correction", "known_error": "Seven anion vacancies' levels were 0.5 eV from measured ones on average. Any check of this hybrid's levels against measurement, here or in the notes, used r²SCAN's step from the supercell's highest filled level to the valence-band top. None was repeated with the hybrid's own step, which is used here. That step is calculated in our DFT code, and is taken to be the same in VASP."}, "notes": ["The remaining notes are on the crystal's structure and ground state.", "r²SCAN puts Cu's and Ag's filled d levels too high, so such a compound's gap is typically 0.6 to 1.1 eV too narrow, and can close."], "caution": "Some of these results are doubtful; see the notes after them.", "values": {"host_band_gap_eV": 1.08, "stable_charges": [2, 0, -1], "transition_levels": [{"charges": "+2/0", "above_valence_band_eV": 0.17, "below_conduction_band_eV": 0.91}, {"charges": "0/-1", "above_valence_band_eV": 0.97, "below_conduction_band_eV": 0.11}]}, "structure": {"cell": {"a": 8.026, "b": 8.051, "c": 6.669, "beta": 126.51}, "sites": [["Cu", "4b", 0, 0.2351, 0], ["Hg", "2a", 0.501, 0, 0.4883], ["Si", "2a", 1.0006, 0, 0.4774], ["Se", "2a", 0.6435, 0, 0.2122], ["Se", "4b", 0.1289, 0.2204, 0.7511], ["S", "2a", 0.0912, 0, 0.2314]], "relaxed_in": "r²SCAN", "starting_structure": "a calculated one from the Open Quantum Materials Database"}, "ground_state": {"method": "r²SCAN", "program": "our DFT code", "energy_above_hull_meV_per_atom": 11, "magnetic_order": "none"}, "notes_on_the_results": {"notes": ["Charges from +2 to −2 were calculated, in a supercell of 48 atoms whose images lie 10.5 Å apart. There, at one mean-value k-point, away from Γ, VASP relaxed 15 defect structures with PBEsol, and then, with r²SCAN, the best at each charge that the defect held. A relaxation stops, often at its first step in the second functional, once it is predicted to gain under 4 meV more in the first or 8 meV in the second, and that gain is counted. One that runs out of steps may have up to 50 meV left. The size correction (after Kumagai and Oba) uses a static permittivity of 11.7 to 16.2 by axis, from our DFT code's perturbation theory with r²SCAN. That functional gives this crystal a direct gap of only 0.37 eV, so the permittivity is a rough one, from a coarse k-mesh that avoids the points of high symmetry. Of two sites it is on the one that is lowest at a charge of +2, by 0.09 eV in PBEsol. Its other charges were started only there, and on another site its levels may differ.", "VASP then ran HSE06 on five of the defect's structures and on the perfect cell, with the atoms held. Those are the states that were stable in r²SCAN or might become so, and the hybrid hasn't tested any other charge. The valence-band top is the perfect cell's highest level, moved by HSE06's own step from its k-point to the true top, and the gap of 1.1 eV is HSE06's by our DFT code. These values leave out spin–orbit coupling, which narrows the ground state's gap by 0.02 eV. The step from the perfect cell's highest filled level to the valence-band top is 0.28 eV, by two HSE06 runs in our DFT code on r²SCAN's structures: the perfect supercell at its one k-point, and the crystal's own cell on a k-mesh. Having only one k-point shifts that level, usually downwards through the exact exchange, and counting the step from it cancels that error.", "As the Fermi level rises through the gap, the defect's charge goes from +2 to 0, then −1. (+2/0) lies 0.17 eV above the valence-band top and 0.91 eV below the conduction-band bottom. It takes more than one electron at once (negative U), and there the charge +1 lies 0.73 eV higher. (0/−1) lies 0.97 eV above the valence-band top and 0.11 eV below the conduction-band bottom.", "Counting from the valence-band top, the study from r²SCAN's energies, in the same gap, has (+2/0) at 0.09 eV; (0/−1) at 0.94 eV.", "At a charge of +2, its nearest Si (at first 2.30 Å away) moves about 0.6 Å outwards, its 2 nearest Cu (at first 2.44 Å away) move about 0.65 Å outwards, and its nearest Hg (at first 2.68 Å away) moves about 0.5 Å outwards. At a charge of 0, one Hg atom nearby moves 2.0 Å towards the site, and then has 1 Si at 2.56 Å, 1 Cu at 2.85 Å and 1 Se at 2.93 Å. At a charge of −1, with one unpaired electron and 50% of the atoms' spin on one Si and one Hg, one Hg atom nearby moves 2.5 Å, into the empty site, and then has 1 Si at 2.66 Å and 2 Cu at 2.75 Å.", "That near the valence-band top, and at so high a charge, (+2/0) may not lie in the gap at all, given the error of the correction for the cell's size. Not every starting structure settled in the search for a distortion that traps an electron at a charge of +2, so a lower state at a charge of +1 may have been missed.", "At a charge of −1 it has in effect become Hg on Se's site beside a vacancy of Hg. No barrier to that change was calculated, so a plain vacancy may persist, with other levels. Only the nearest neighbours are listed, so longer bonds may be left out.", "The level (0/−1) lies so near the conduction-band bottom that the charge −1 may not be stable."]}, "run_times": {"this_property": ["Our DFT code, r²SCAN single point (8 atoms, 60 k-points): 10 s on 4 vCPUs (AMD EPYC).", "Our DFT code, HSE06 single point with band energies (8 atoms, 100 k-points, bands at 3 k-points): 93 s on 16 vCPUs (AMD EPYC).", "Our DFT code, r²SCAN single point with band energies (8 atoms, 5×5×5 k-mesh, bands at 4 k-points): 16 s on 4 vCPUs (AMD EPYC).", "Our DFT code, r²SCAN DFPT permittivity and Born charges with their ground state (8 atoms, 60 k-points): 2.7 min on 16 vCPUs (AMD EPYC).", "Our DFT code, r²SCAN DFPT Γ-point phonons with their ground state (8 atoms, 60 k-points): 16 min on 16 vCPUs (AMD EPYC).", "pydefect, finite-size charge corrections, 20 runs: 2 to 3 s each on 4 vCPUs, summing to 45 s.", "Our DFT code, HSE06 single point of the perfect supercell for the step to the valence-band top (48 atoms, 1 k-point): 28 s on 16 vCPUs (Intel Xeon).", "Our DFT code, HSE06 single point with band edges for the step to the valence-band top (8 atoms, 125 k-points): 32 s on 16 vCPUs (Intel Xeon).", "Its runs, timed or not, include those on the perfect crystal, and the semilocal search for the defect's structures."]}}